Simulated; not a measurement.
{"material": "amorphous SiO₂/largely crystalline HfO₂ with an oxide layer of 50% Dy and 50% Ra", "family": "dipole layers between amorphous silica and largely crystalline hafnia", "design": {"dopant": "Dy", "codopant": "Ra", "share": 50}, "added_cations_1e14_per_cm2": {"Dy": 3.63, "Ra": 3.63}, "method": "Learned potentials made this structure. NEP89 quenched the two films, and PET-MAD relaxed them, and then, with every mass set to 25 u, melted the middle of the stack at 5000 K, held it at 3200 K for 4.5 ps, cooled it to 1400 K in 9 ps and then to 100 K, and relaxed it. r²SCAN in our DFT code at 500 eV (PAW, Γ point, dipole correction) then relaxed it for up to 12 steps, towards 0.12 eV/Å. Atoms tagged 0 stayed where the potentials put them, and those tagged 2 moved as one body. The undoped stacks' and crystalline oxides' values were calculated beforehand in our DFT code, with the same PAW files. A threshold shift is the vacuum step of a blank, which is the same stack with a layer of HfO₂, less this stack's. The learned potential is poor for open 4f shells, so it melted Y in place of Dy, and only the DFT relaxation tells the two apart. There Dy is trivalent, with its 4f electrons held in the core, so their levels are left out of the gap.", "check_against_measurements": "This method missed its check: for six elements, differences between mean shifts were 0.32 V off, where 0.25 was allowed and predicting no change gives 0.44. That supports a large change's direction, and not its size. The other quantities are unchecked. Measured with Dy alone, in other stacks: about −0.25 V from a 1 nm cap, of which an unknown share reached the interface (Van Elshocht et al., Journal of Vacuum Science and Technology B 27, 209, 2009). No measured shift was compared for Ra.", "limits": "There is no silicon channel, gate metal or fixed charge, and the layer was put at the interface by hand. The potentials have no explicit long-range electrostatics. PET-MAD's energies favour large dipoles more than r²SCAN's do, so it probably exaggerates differences between layers. The slab's free faces can set its gap. The melt's height is fixed by an assumed volume for each oxide, which the added thickness mostly repeats.", "note": "This is one small glass. Its step scatters from glass to glass by 0.6 to 1.2 V, depending on the layer, so only the mean of many is a prediction. A state's shares are as our DFT code divides it among the atoms, and another division would give other shares.", "caution": "Some of these results are doubtful; see the notes after them.", "zero_of_the_shifts": "The blank only adds HfO₂ to HfO₂, which should shift nothing, yet its vacuum step lies 0.26 ± 0.05 V from that of the stack with no layer, for an unknown cause. So the zero of these shifts is unsure by about that much, and those from the blank were mostly more negative than the measured ones.", "threshold_shift_of_all_cells_V": {"mean": -0.805, "standard_error": 0.084, "cells": 126, "mean_from_the_stack_with_no_layer": -0.534}, "r2SCAN": {"vacuum_step_hafnia_less_silica_eV": -1.415, "slab_gap_eV": 4.275, "highest_filled_state_shares": {"O": 0.95, "Si": 0.03, "Hf": 0.01, "Ra": 0.01, "Dy": 0.01}, "lowest_empty_state_shares": {"O": 0.41, "Si": 0.0, "Hf": 0.56, "Ra": 0.02, "Dy": 0.0}, "threshold_shift_V": -0.129, "largest_force_left_eV_per_angstrom": 0.108, "dopants": {"Dy": {"effective_coordination_number": 5.61, "oxygen_bond_angstrom": 2.258, "share_of_its_oxygens_on_Si": 0.61, "share_of_its_oxygens_on_Hf": 0.44}, "Ra": {"effective_coordination_number": 7.4, "oxygen_bond_angstrom": 2.893, "share_of_its_oxygens_on_Si": 0.28, "share_of_its_oxygens_on_Hf": 0.72}}, "Si_O_Si_bridges": 43, "oxygens_on_one_Si": 11, "O_O_bonds": 0}, "structure_from_the_learned_potentials": {"cell_angstrom": [10.5, 10.5, 29.0], "elements": "O Si Si Si O O O Si O O O O O O O Si O O Si Si O O Si O O Si O O Si O Si O Si O Si O O O Si O O O O O Si Si O O O Si O O O O Si O O Si O O O O O Si O Si O Si Si Si O O O O O Hf O Hf O O Hf Hf Hf Hf Hf O O O Hf O O O O Hf O Hf O O O O O O O O O O O O O Hf O Hf Hf O Hf Hf O O O O Hf Hf O O O Hf O O Hf O Hf Hf Hf O O O Hf O O O O Hf O O O O Ra Dy Dy Dy Ra O Ra O O O Ra O O O Dy O", "tags": "111010100110101011000100100011101000011111101111011010101000010100111010111121111111212121222221221212221222122122211111211122211122221122122121111111111111111111", "positions_angstrom": [[0.155, 10.497, 11.755], [5.96, 8.4, 10.083], [2.604, 6.234, 13.003], [6.634, 8.382, 7.284], [7.115, 7.972, 13.938], [3.826, 2.789, 8.598], [0.116, 0.953, 14.209], [9.465, 2.589, 8.051], [0.504, 2.255, 7.587], [0.027, 8.179, 13.052], [1.708, 8.359, 9.922], [0.215, 10.23, 7.545], [6.245, 9.116, 11.526], [9.564, 5.928, 5.864], [4.337, 8.563, 9.96], [0.152, 10.073, 5.909], [10.035, 4.026, 11.267], [1.749, 1.284, 9.663], [8.408, 1.641, 5.614], [4.251, 2.934, 7.059], [5.741, 6.997, 7.285], [6.076, 5.669, 13.844], [5.97, 5.375, 7.206], [7.142, 5.053, 6.143], [6.365, 6.812, 10.305], [5.689, 0.572, 5.877], [8.088, 7.968, 6.74], [10.138, 7.206, 8.174], [8.587, 3.04, 10.919], [1.41, 5.225, 12.471], [6.467, 5.183, 10.208], [8.391, 1.663, 7.249], [2.902, 2.439, 9.876], [6.766, 9.087, 8.726], [2.854, 0.858, 5.922], [1.548, 0.157, 5.25], [4.211, 0.313, 5.207], [2.928, 9.553, 12.136], [0.321, 7.5, 9.636], [6.08, 10.293, 13.942], [5.281, 4.324, 10.959], [9.01, 2.104, 12.279], [0.7, 6.016, 10.131], [4.683, 4.481, 6.759], [9.818, 9.122, 11.954], [6.348, 6.866, 14.861], [4.969, 7.493, 15.563], [9.304, 2.352, 9.614], [3.076, 2.492, 5.997], [6.923, 9.305, 13.004], [9.681, 8.255, 10.565], [6.43, 4.784, 8.642], [1.29, 2.29, 12.406], [9.149, 4.119, 7.655], [5.58, 2.721, 11.226], [2.651, 0.53, 7.532], [7.007, 2.339, 10.59], [9.586, 7.378, 6.641], [9.504, 0.503, 5.216], [8.792, 3.213, 5.216], [6.974, 1.133, 5.026], [2.153, 3.821, 10.307], [6.045, 9.573, 6.371], [3.018, 8.453, 10.937], [5.433, 1.809, 6.913], [8.686, 4.574, 6.161], [8.436, 9.677, 12.612], [10.473, 1.39, 12.613], [0.948, 4.662, 10.947], [1.196, 0.878, 8.166], [7.838, 4.632, 10.914], [10.424, 8.464, 5.744], [8.354, 2.494, 20.389], [3.5, 2.305, 14.535], [1.442, 7.504, 20.198], [1.145, 8.499, 17.827], [10.115, 1.28, 22.159], [4.813, 9.481, 16.552], [1.579, 10.13, 19.414], [8.221, 7.595, 20.33], [6.737, 4.704, 16.985], [10.009, 6.712, 19.644], [9.944, 10.495, 19.929], [6.206, 1.279, 19.086], [6.615, 5.059, 23.547], [4.771, 7.752, 20.288], [4.867, 9.011, 23.912], [5.239, 2.661, 20.176], [4.867, 7.643, 22.442], [10.182, 6.86, 17.634], [3.111, 3.809, 21.962], [6.615, 6.527, 22.153], [10.119, 3.808, 21.965], [10.115, 5.058, 23.55], [3.113, 1.28, 22.156], [10.124, 3.315, 19.558], [4.862, 3.762, 23.912], [1.368, 9.008, 23.913], [0.806, 9.578, 16.309], [10.114, 6.528, 22.157], [7.734, 10.448, 19.618], [1.367, 3.761, 23.924], [1.364, 0.95, 23.974], [8.365, 0.954, 23.973], [7.039, 2.998, 18.223], [8.362, 6.206, 23.971], [6.622, 3.806, 21.964], [4.866, 0.952, 23.966], [6.107, 5.424, 18.833], [4.866, 2.393, 22.441], [6.623, 9.056, 21.958], [0.443, 5.115, 16.899], [1.365, 7.642, 22.439], [1.364, 6.204, 23.971], [8.366, 7.645, 22.439], [3.373, 6.055, 15.805], [5.68, 2.313, 12.78], [9.87, 3.594, 17.504], [3.418, 5.077, 13.871], [10.071, 1.342, 18.586], [10.115, 10.305, 23.545], [3.347, 9.259, 19.934], [4.97, 10.346, 19.904], [5.238, 0.827, 17.347], [3.117, 6.528, 22.157], [6.618, 10.308, 23.543], [10.117, 9.057, 21.958], [1.266, 2.482, 20.318], [7.004, 4.115, 19.978], [3.343, 9.043, 17.856], [1.364, 2.395, 22.448], [8.367, 2.397, 22.446], [3.114, 10.304, 23.543], [8.37, 3.762, 23.923], [0.775, 5.023, 19.145], [10.484, 4.666, 15.008], [3.114, 5.057, 23.548], [6.619, 1.279, 22.154], [9.937, 8.847, 18.931], [4.867, 6.205, 23.974], [8.369, 9.011, 23.915], [6.628, 8.68, 19.707], [3.114, 9.056, 21.957], [6.282, 8.778, 17.79], [3.476, 10.02, 15.096], [2.17, 6.782, 17.165], [8.708, 1.399, 16.05], [1.47, 9.391, 14.246], [4.162, 0.666, 13.222], [5.278, 3.685, 14.354], [9.005, 5.806, 13.247], [4.101, 1.948, 10.93], [2.441, 1.672, 17.579], [7.092, 3.4, 15.522], [2.256, 4.316, 16.362], [3.191, 6.996, 11.733], [3.364, 5.265, 19.678], [7.379, 6.35, 16.011], [8.784, 5.035, 19.791], [4.856, 4.792, 16.392], [1.708, 3.467, 14.146], [2.278, 7.171, 14.299]]}, "structure_after_r2SCAN": {"cell_angstrom": [10.5, 10.5, 29.0], "elements": "O Si Si Si O O O Si O O O O O O O Si O O Si Si O O Si O O Si O O Si O Si O Si O Si O O O Si O O O O O Si Si O O O Si O O O O Si O O Si O O O O O Si O Si O Si Si Si O O O O O Hf O Hf O O Hf Hf Hf Hf Hf O O O Hf O O O O Hf O Hf O O O O O O O O O O O O O Hf O Hf Hf O Hf Hf O O O O Hf Hf O O O Hf O O Hf O Hf Hf Hf O O O Hf O O O O Hf O O O O Ra Dy Dy Dy Ra O Ra O O O Ra O O O Dy O", "tags": "111010100110101011000100100011101000011111101111011010101000010100111010111121111111212121222221221212221222122122211111211122211122221122122121111111111111111111", "positions_angstrom": [[0.147, 10.551, 11.68], [5.926, 8.41, 10.052], [2.6, 6.245, 12.83], [6.634, 8.382, 7.284], [7.241, 7.942, 13.741], [3.826, 2.789, 8.598], [0.318, 1.138, 14.067], [9.465, 2.589, 8.051], [0.504, 2.255, 7.587], [-0.08, 8.262, 12.968], [1.685, 8.471, 9.808], [0.215, 10.23, 7.545], [6.13, 9.154, 11.503], [9.564, 5.928, 5.864], [4.319, 8.601, 9.832], [0.152, 10.073, 5.909], [10.017, 4.104, 11.034], [1.746, 1.282, 9.653], [8.408, 1.641, 5.614], [4.251, 2.934, 7.059], [5.741, 6.997, 7.285], [6.144, 5.688, 13.5], [5.97, 5.375, 7.206], [7.142, 5.053, 6.143], [6.304, 6.818, 10.304], [5.689, 0.572, 5.877], [8.088, 7.968, 6.74], [10.138, 7.206, 8.174], [8.593, 3.074, 10.838], [1.402, 5.227, 12.343], [6.432, 5.184, 10.217], [8.391, 1.663, 7.249], [2.874, 2.457, 9.861], [6.766, 9.087, 8.726], [2.854, 0.858, 5.922], [1.548, 0.157, 5.25], [4.211, 0.313, 5.207], [2.92, 9.567, 12.016], [0.32, 7.572, 9.597], [6.078, 10.168, 14.009], [5.274, 4.274, 10.972], [9.051, 2.201, 12.224], [0.765, 6.121, 10.093], [4.683, 4.481, 6.759], [9.755, 9.212, 11.864], [6.386, 6.825, 14.588], [4.988, 7.468, 15.21], [9.323, 2.284, 9.594], [3.076, 2.492, 5.997], [6.92, 9.305, 12.934], [9.652, 8.329, 10.485], [6.43, 4.784, 8.642], [1.304, 2.394, 12.111], [9.149, 4.119, 7.655], [5.611, 2.65, 11.114], [2.651, 0.53, 7.532], [7.026, 2.352, 10.423], [9.586, 7.378, 6.641], [9.504, 0.503, 5.216], [8.792, 3.213, 5.216], [6.974, 1.133, 5.026], [2.166, 3.896, 10.137], [6.045, 9.573, 6.371], [3.003, 8.492, 10.804], [5.433, 1.809, 6.913], [8.686, 4.574, 6.161], [8.363, 9.826, 12.447], [10.534, 1.488, 12.468], [0.951, 4.702, 10.817], [1.196, 0.878, 8.166], [7.795, 4.629, 10.912], [10.424, 8.464, 5.744], [8.216, 2.249, 20.027], [3.565, 2.308, 14.263], [1.346, 7.237, 19.92], [1.152, 8.352, 17.601], [10.036, 1.032, 21.822], [4.953, 9.437, 16.244], [1.582, 9.926, 19.11], [8.161, 7.328, 20.009], [6.764, 4.658, 16.713], [9.976, 6.519, 19.34], [10.048, 10.389, 19.614], [6.388, 1.154, 18.869], [6.536, 4.81, 23.21], [4.712, 7.602, 19.956], [4.787, 8.762, 23.575], [5.233, 2.494, 19.86], [4.787, 7.394, 22.104], [10.221, 6.699, 17.337], [3.031, 3.56, 21.624], [6.535, 6.278, 21.816], [10.039, 3.56, 21.628], [10.035, 4.809, 23.213], [3.033, 1.031, 21.819], [10.003, 3.066, 19.116], [4.783, 3.513, 23.575], [1.288, 8.759, 23.576], [0.83, 9.461, 16.084], [10.034, 6.279, 21.82], [7.769, 10.19, 19.373], [1.288, 3.512, 23.587], [1.285, 0.702, 23.637], [8.285, 0.706, 23.636], [7.056, 2.941, 17.911], [8.282, 5.957, 23.634], [6.542, 3.558, 21.627], [4.786, 0.704, 23.629], [6.013, 5.315, 18.568], [4.786, 2.144, 22.104], [6.543, 8.808, 21.621], [0.54, 4.958, 16.673], [1.285, 7.394, 22.102], [1.284, 5.956, 23.634], [8.286, 7.396, 22.102], [3.412, 6.03, 15.588], [5.81, 2.153, 12.634], [9.971, 3.355, 17.088], [3.456, 5.101, 13.649], [9.9, 1.082, 18.136], [10.036, 10.056, 23.208], [3.449, 9.181, 19.603], [5.065, 10.227, 19.604], [5.622, 0.653, 17.041], [3.037, 6.28, 21.82], [6.538, 10.059, 23.206], [10.038, 8.808, 21.62], [0.985, 2.03, 19.992], [6.917, 4.007, 19.671], [3.4, 9.046, 17.545], [1.285, 2.147, 22.111], [8.288, 2.148, 22.109], [3.035, 10.055, 23.206], [8.291, 3.514, 23.586], [0.708, 4.761, 18.868], [10.602, 4.682, 14.777], [3.034, 4.808, 23.211], [6.539, 1.03, 21.817], [9.951, 8.657, 18.705], [4.787, 5.956, 23.637], [8.289, 8.762, 23.578], [6.633, 8.488, 19.382], [3.035, 8.807, 21.619], [6.25, 8.492, 17.484], [3.449, 10.076, 14.937], [2.262, 6.666, 17.029], [8.547, 1.327, 15.694], [1.491, 9.389, 14.032], [4.226, 0.618, 13.102], [5.322, 3.732, 14.025], [9.05, 5.832, 13.114], [4.086, 1.943, 10.888], [2.227, 1.319, 16.981], [7.094, 3.432, 15.209], [2.358, 4.237, 16.125], [3.159, 7.017, 11.549], [3.3, 5.065, 19.314], [7.403, 6.3, 15.741], [8.731, 4.806, 19.402], [4.929, 4.818, 16.062], [1.751, 3.451, 13.937], [2.267, 7.189, 14.112]]}, "notes_on_the_results": {"known_limit": "Where our DFT code holds a lanthanide's 4f shell in the core, it uses pslibrary's PAW files with an added f projector. That projector was set by agreement with VASP, so a repeat in VASP isn't wholly independent. "}, "run_times": ["melt and quench of 2 cells with the learned potential PET-MAD, 64 runs (162 atoms): 3,016 to 5,166 s each on 4 vCPUs (AMD EPYC, Intel Xeon).", "r²SCAN relaxation in our DFT code, 126 runs (162 atoms): 286 to 3,027 s each on 16 vCPUs (AMD EPYC, Intel Xeon).", "HSE06 single point in our DFT code, 4 runs (162 atoms): 567 to 840 s each on 16 vCPUs (AMD EPYC)."]}